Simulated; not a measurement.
{"formula": "RbGeCl3", "space_group": "P2_1/m", "property": "Seebeck coefficient against doping and temperature", "of": {"carriers": "holes"}, "method": {"name": "Boltzmann equation at a constant relaxation time, on r²SCAN's bands with spin–orbit coupling and without rVV10", "program": "The DFT code and BoltzTraP2 26.3.1", "known_error": "In our only tests with gaps over 1 eV in r²SCAN, on three oxides and TiCoSb, whose gaps reach 2.2 eV, it fell short of all 14 measured coefficients, typically by a third."}, "notes": ["BoltzTraP2 interpolated the bands from 274 k-points that symmetry leaves distinct, and misses further points near the edges by about 1 meV.", "Each mass is that of one parabolic band with as many holes and the same conductivity or Seebeck coefficient.", "The values without an axis are for grains of all orientations side by side. In so low a symmetry the axes are the conductivity's principal ones, which are found anew at each doping and temperature.", "While one sign of carrier conducts, the coefficient depends on how the relaxation time changes with energy, and not on its length. The second set of values has scattering in proportion to the density of states, which in doped crystals missed measurements by more, nearly always falling short, and sometimes had the wrong sign.", "Doping only moves the Fermi level in the static crystal's bands, which is crude at 10²¹ per cm³. Phonon drag and polarons are left out, and whether the crystal can be so doped or so heated isn't calculated.", "The remaining notes are on the crystal's structure and ground state.", "The gap of a halide in r²SCAN+rVV10 is typically 25 to 35% too narrow, by our tests."], "caution": "Some of these results are doubtful; see the notes after them.", "structure": {"cell": {"a": 5.759, "b": 6.874, "c": 7.743, "beta": 105.28}, "sites": [["Rb", "2e", 0.177, 0.25, 0.2901], ["Ge", "2e", 0.4235, 0.25, 0.8811], ["Cl", "2e", 0.8239, 0.25, 0.8679], ["Cl", "4f", 0.3078, 0.0022, 0.6745]], "relaxed_in": "r²SCAN+rVV10", "starting_structure": "a measured one from the Crystallography Open Database"}, "values": {"net_doping_per_cm3": [1e+18, 1e+19, 1e+20, 1e+21], "seebeck_coefficient_microvolt_per_K": {"300 K": [701, 503, 306, 119], "600 K": [762, 564, 366, 168], "900 K": [789, 590, 392, 192]}, "seebeck_coefficient_with_scattering_by_density_of_states_microvolt_per_K": {"300 K": [658, 461, 268, 105], "600 K": [741, 543, 345, 153], "900 K": [777, 579, 380, 184]}, "seebeck_coefficient_by_axis_microvolt_per_K": {"best conducting": {"300 K": [704, 506, 309, 119], "600 K": [760, 562, 364, 165], "900 K": [784, 586, 387, 186]}, "second": {"300 K": [702, 504, 309, 127], "600 K": [770, 572, 374, 177], "900 K": [800, 601, 403, 204]}, "third": {"300 K": [682, 483, 287, 103], "600 K": [760, 562, 364, 175], "900 K": [800, 601, 403, 208]}}, "conductivity_over_relaxation_time_1e18_per_ohm_m_s": {"300 K": [0.0097, 0.097, 0.96, 8.8], "600 K": [0.0082, 0.082, 0.81, 7.6], "900 K": [0.0069, 0.069, 0.69, 6.5]}, "conductivity_over_relaxation_time_by_axis_1e18_per_ohm_m_s": {"best conducting": {"300 K": [0.021, 0.21, 2.0, 19], "600 K": [0.018, 0.18, 1.7, 16], "900 K": [0.015, 0.15, 1.5, 14]}, "second": {"300 K": [0.0053, 0.053, 0.53, 5.0], "600 K": [0.0047, 0.047, 0.47, 4.5], "900 K": [0.0042, 0.042, 0.42, 4.0]}, "third": {"300 K": [0.003, 0.03, 0.29, 2.3], "600 K": [0.0023, 0.023, 0.22, 2.0], "900 K": [0.002, 0.02, 0.2, 1.9]}}, "fermi_level_below_the_valence_band_top_eV": {"300 K": [-0.15, -0.09, -0.03, 0.06], "600 K": [-0.35, -0.23, -0.11, 0.03], "900 K": [-0.57, -0.39, -0.21, -0.01]}, "conductivity_mass_in_electron_masses": {"300 K": [2.9, 2.9, 2.9, 3.2], "600 K": [3.5, 3.5, 3.5, 3.7], "900 K": [4.1, 4.1, 4.1, 4.4]}, "seebeck_mass_in_electron_masses": {"300 K": [5.0, 5.0, 5.0, 4.5], "600 K": [4.0, 4.0, 4.0, 3.6], "900 K": [3.3, 3.3, 3.3, 3.0]}, "highest_power_factor_over_relaxation_time_1e10_W_per_m_K2_s": {"300 K": 14, "600 K": 22, "900 K": 24}, "doping_at_that_power_factor_per_cm3": {"300 K": 5e+20, "600 K": 8e+20, "900 K": 1e+21}, "seebeck_coefficient_at_that_power_factor_microvolt_per_K": {"300 K": 168, "600 K": 184, "900 K": 192}, "gap_of_these_bands_eV": 4.02}, "ground_state": {"method": "r²SCAN+rVV10", "program": "dft", "energy_above_hull_meV_per_atom": 0, "magnetic_order": "none"}, "notes_on_the_results": {"notes": ["The bands have a gap of 4.02 eV, against a gap of 4.03 eV without spin–orbit coupling.", "Within 0.3 eV of their top, the valence bands have maxima at a point near k = (0.5, 0.3, −0.5) (2 valleys). Here k is in the reciprocal axes of the conventional cell. Valleys with a barrier of under 15 meV between them count as one.", "The highest power factor is sought among the dopings of 10¹⁷ to 10²¹ per cm³ that give the coefficient the carriers' own sign, and leave the Fermi level within 0.5 eV of the gap. At 900 K it is still rising at one of those limits."]}, "run_times": {"this_property": ["r²SCAN single point, 2 runs (10 atoms): 10 s (36 k-points) and 23 s (150 k-points) on 4 vCPUs (AMD EPYC).", "r²SCAN single point with band energies (10 atoms, 36 k-points, bands at 100 k-points): 9 s on 16 vCPUs (AMD EPYC).", "r²SCAN single point with band energies, 2 runs (10 atoms, 36 k-points): 18 s (bands at 45 k-points) and 19 s (bands at 48 k-points) on 4 vCPUs (AMD EPYC).", "r²SCAN+SOC single point with band energies, 3 runs (10 atoms, 36 k-points): from 8 s (bands at 10 k-points) to 44 s (bands at 248 k-points) on 16 vCPUs (AMD EPYC), summing to 68 s.", "BoltzTraP2, band interpolation and Boltzmann transport (10 atoms, 9 bands, 274 irreducible k-points): 6 s on 4 vCPUs (AMD EPYC).", "BoltzTraP2, band interpolation and search for valleys (10 atoms, 9 bands, 274 irreducible k-points): 4 s on 4 vCPUs (AMD EPYC).", "Together these used 26 vCPU-minutes."]}}